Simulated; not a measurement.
{"material": "amorphous SiO₂/largely crystalline HfO₂ with an oxide layer of 75% Zr and 25% Sc", "family": "dipole layers between amorphous silica and largely crystalline hafnia", "design": {"dopant": "Zr", "codopant": "Sc", "share": 25}, "added_cations_1e14_per_cm2": {"Sc": 1.81, "Zr": 5.44}, "method": "Learned potentials made this structure. NEP89 quenched the two films, and PET-MAD relaxed them, and then, with every mass set to 25 u, melted the middle of the stack at 5000 K, held it at 3200 K for 4.5 ps, cooled it to 1400 K in 9 ps and then to 100 K, and relaxed it. r²SCAN at 500 eV (PAW, Γ point, dipole correction) then relaxed it for up to 12 steps, towards 0.12 eV/Å. Atoms tagged 0 stayed where the potentials put them, and those tagged 2 moved as one body. The undoped stacks' and crystalline oxides' values were calculated beforehand in the DFT code, with the same PAW files. A threshold shift is the vacuum step of a blank, which is the same stack with a layer of HfO₂, less this stack's.", "check_against_measurements": "This method missed its check: for six elements, differences between mean shifts were 0.32 V off, where 0.25 was allowed and predicting no change gives 0.44. That supports a large change's direction, and not its size. The other quantities are unchecked. Measured with Sc alone, in other stacks: −0.05 V for a whole film of its oxide, with fixed charge taken out (Adachi et al., ECS Transactions 11(4), 157, 2007). No measured shift was compared for Zr.", "limits": "There is no silicon channel, gate metal or fixed charge, and the layer was put at the interface by hand. The potentials have no explicit long-range electrostatics. PET-MAD's energies favour large dipoles more than r²SCAN's do, so it probably exaggerates differences between layers. The slab's free faces can set its gap. The melt's height is fixed by an assumed volume for each oxide, which the added thickness mostly repeats.", "note": "This is one small glass. Its step scatters from glass to glass by 0.6 to 1.2 V, depending on the layer, so only the mean of many is a prediction. A state's shares are as the DFT code divides it among the atoms, and another division would give other shares.", "zero_of_the_shifts": "The blank only adds HfO₂ to HfO₂, which should shift nothing, yet its vacuum step lies 0.26 ± 0.05 V from that of the stack with no layer, for an unknown cause. So the zero of these shifts is unsure by about that much, and those from the blank were mostly more negative than the measured ones. This layer's mean shift is negative from the blank and positive from the stack with no layer, so the calculation doesn't show which way it moves a threshold.", "threshold_shift_of_all_cells_V": {"mean": -0.095, "standard_error": 0.066, "cells": 127, "mean_from_the_stack_with_no_layer": 0.167}, "r2SCAN": {"vacuum_step_hafnia_less_silica_eV": -2.209, "slab_gap_eV": 3.525, "highest_filled_state_shares": {"O": 0.94, "Si": 0.03, "Hf": 0.01, "Zr": 0.0, "Sc": 0.02}, "lowest_empty_state_shares": {"O": 0.4, "Si": 0.0, "Hf": 0.58, "Zr": 0.01, "Sc": 0.01}, "threshold_shift_V": 0.66, "largest_force_left_eV_per_angstrom": 0.062, "dopants": {"Sc": {"effective_coordination_number": 4.92, "oxygen_bond_angstrom": 2.056, "share_of_its_oxygens_on_Si": 0.3, "share_of_its_oxygens_on_Hf": 0.7}, "Zr": {"effective_coordination_number": 4.83, "oxygen_bond_angstrom": 2.048, "share_of_its_oxygens_on_Si": 0.31, "share_of_its_oxygens_on_Hf": 0.69}}, "Si_O_Si_bridges": 41, "oxygens_on_one_Si": 14, "O_O_bonds": 0}, "structure_from_the_learned_potentials": {"cell_angstrom": [10.5, 10.5, 29.0], "elements": "O O Si O O O O O O O Si O O O Si Si O O Si Si O O Si Si O O Si O Si Si O Si Si Si Si Si O Si Si O Si O Si O O O O O Si O O O O O O Si O O O O O O O Si O O Si O O O O O Hf O O Hf O O O O O Hf Hf Hf O Hf O O O O Hf O O O Hf O O Hf Hf O O O O O O O Hf O O O Hf Hf Hf O O O O O O O O Hf O O O Hf Hf Hf O Hf O Hf O O Hf O O O O Hf Hf Hf O O O Zr O Sc Zr Zr Zr O O O O O O Zr O O Sc O O O O O Zr", "tags": "01011101001011010000100101111100011100000000010100001111011111011111100021121221221111222221221111221121121221112112212122112112122221121122122111111111111111111111111", "positions_angstrom": [[8.918, 8.432, 8.284], [3.224, 1.194, 11.805], [9.775, 1.052, 7.05], [7.331, 9.677, 9.898], [9.544, 8.949, 10.833], [5.591, 0.663, 11.025], [4.837, 8.443, 7.882], [1.284, 8.574, 11.961], [6.283, 1.078, 8.497], [0.777, 1.049, 6.462], [5.295, 8.629, 13.484], [5.702, 6.305, 5.453], [0.542, 0.497, 11.131], [4.804, 6.32, 9.796], [7.134, 6.383, 6.325], [0.824, 3.539, 14.874], [3.78, 4.45, 5.198], [2.109, 9.531, 5.338], [1.842, 8.138, 6.179], [5.511, 2.351, 7.852], [0.112, 6.228, 11.202], [2.535, 3.349, 7.152], [4.111, 5.93, 5.849], [8.71, 3.302, 10.281], [6.579, 3.515, 7.629], [8.589, 8.054, 19.633], [0.405, 1.521, 9.888], [4.031, 4.356, 11.566], [0.093, 9.622, 11.808], [8.423, 8.482, 9.8], [4.159, 5.885, 7.473], [8.142, 3.76, 7.351], [2.794, 3.078, 8.721], [3.306, 3.759, 16.927], [3.573, 5.391, 10.452], [1.408, 6.935, 11.927], [8.94, 2.442, 6.75], [2.239, 0.499, 6.036], [9.228, 8.556, 6.693], [8.087, 7.658, 5.924], [5.133, 6.892, 8.316], [8.111, 5.044, 6.326], [3.501, 2.99, 5.887], [4.367, 2.756, 8.92], [4.866, 2.257, 6.377], [10.231, 2.832, 10.525], [2.849, 6.98, 5.53], [8.435, 4.501, 11.322], [3.508, 9.333, 8.211], [3.264, 0.193, 7.317], [6.653, 6.576, 7.868], [2.259, 8.384, 7.748], [8.123, 6.975, 10.367], [2.66, 6.603, 11.014], [1.76, 3.605, 13.585], [4.108, 10.499, 11.228], [0.204, 7.961, 6.236], [2.605, 4.522, 9.438], [7.775, 1.965, 10.416], [8.817, 6.433, 12.923], [4.356, 9.308, 12.366], [9.783, 9.752, 13.266], [8.663, 4.085, 8.862], [6.799, 0.712, 9.985], [3.603, 9.798, 9.789], [4.506, 6.449, 16.245], [9.004, 6.019, 11.38], [1.835, 1.914, 9.275], [10.141, 4.62, 15.272], [9.102, 10.183, 6.441], [2.8, 1.732, 5.105], [9.939, 0.973, 8.67], [10.313, 8.114, 23.468], [5.0, 0.027, 20.254], [7.088, 2.525, 18.71], [6.812, 2.866, 23.471], [1.612, 5.316, 20.163], [1.565, 4.16, 23.843], [3.312, 1.391, 22.081], [6.826, 10.492, 18.431], [10.311, 9.366, 21.885], [3.312, 2.865, 23.469], [5.174, 1.322, 18.704], [10.194, 9.182, 19.833], [10.175, 5.42, 18.051], [8.714, 5.199, 16.464], [8.563, 1.721, 23.895], [3.312, 6.642, 22.083], [6.814, 6.641, 22.083], [8.561, 9.41, 23.843], [8.563, 5.529, 22.37], [7.425, 1.427, 14.001], [10.313, 6.644, 22.079], [1.561, 1.719, 23.893], [3.481, 0.279, 15.842], [4.877, 7.08, 13.843], [3.581, 10.4, 18.136], [1.397, 1.255, 18.45], [3.313, 8.115, 23.47], [5.062, 1.719, 23.894], [10.125, 2.515, 18.456], [6.357, 8.173, 17.679], [10.312, 1.392, 22.082], [4.991, 2.832, 20.017], [5.127, 7.978, 19.94], [5.063, 6.969, 23.895], [5.817, 5.485, 15.058], [6.812, 9.365, 21.886], [10.312, 4.116, 21.888], [8.592, 0.158, 20.262], [5.111, 6.651, 18.265], [8.621, 1.223, 18.448], [6.814, 8.114, 23.47], [1.236, 7.994, 19.524], [1.705, 6.592, 13.484], [5.058, 4.16, 23.843], [8.559, 4.161, 23.845], [1.646, 10.488, 20.136], [6.813, 1.392, 22.083], [3.408, 2.507, 18.012], [8.565, 6.969, 23.895], [5.062, 0.279, 22.37], [6.795, 5.404, 18.054], [1.641, 2.742, 19.875], [3.312, 4.115, 21.885], [3.252, 3.871, 19.856], [6.729, 4.224, 19.714], [1.561, 0.279, 22.368], [4.999, 5.372, 20.085], [5.062, 5.529, 22.37], [5.062, 9.409, 23.843], [8.561, 0.28, 22.37], [6.812, 4.114, 21.887], [3.295, 7.588, 18.323], [3.314, 9.098, 19.686], [1.56, 9.41, 23.841], [1.799, 0.956, 16.532], [8.545, 4.859, 20.266], [3.313, 9.364, 21.886], [10.313, 2.865, 23.471], [1.518, 6.435, 18.276], [1.562, 5.53, 22.37], [1.561, 6.969, 23.895], [10.471, 2.134, 14.83], [5.386, 9.452, 14.945], [6.855, 8.988, 19.798], [4.74, 3.876, 16.24], [10.394, 4.134, 19.743], [2.804, 7.217, 15.012], [8.446, 8.047, 13.888], [9.101, 0.77, 14.705], [1.911, 3.705, 16.152], [1.453, 6.849, 16.374], [6.854, 8.61, 13.0], [4.081, 1.68, 14.502], [7.279, 4.009, 15.736], [5.408, 3.98, 13.817], [5.975, 2.429, 14.986], [10.284, 10.411, 18.246], [7.693, 6.593, 15.366], [3.46, 2.931, 12.792], [2.772, 9.135, 15.034], [5.427, 1.008, 16.589], [8.453, 9.298, 15.498], [3.152, 4.984, 18.053], [8.184, 1.009, 16.52], [6.735, 9.741, 16.462]]}, "structure_after_r2SCAN": {"cell_angstrom": [10.5, 10.5, 29.0], "elements": "O O Si O O O O O O O Si O O O Si Si O O Si Si O O Si Si O O Si O Si Si O Si Si Si Si Si O Si Si O Si O Si O O O O O Si O O O O O O Si O O O O O O O Si O O Si O O O O O Hf O O Hf O O O O O Hf Hf Hf O Hf O O O O Hf O O O Hf O O Hf Hf O O O O O O O Hf O O O Hf Hf Hf O O O O O O O O Hf O O O Hf Hf Hf O Hf O Hf O O Hf O O O O Hf Hf Hf O O O Zr O Sc Zr Zr Zr O O O O O O Zr O O Sc O O O O O Zr", "tags": "01011101001011010000100101111100011100000000010100001111011111011111100021121221221111222221221111221121121221112112212122112112122221121122122111111111111111111111111", "positions_angstrom": [[8.918, 8.432, 8.284], [3.133, 1.285, 11.643], [9.775, 1.052, 7.05], [7.405, 9.759, 9.957], [9.647, 8.935, 10.764], [5.547, 0.679, 10.998], [4.837, 8.443, 7.882], [1.176, 8.61, 12.191], [6.283, 1.078, 8.497], [0.777, 1.049, 6.462], [5.154, 8.931, 13.489], [5.702, 6.305, 5.453], [0.551, 0.517, 11.123], [4.765, 6.365, 9.801], [7.134, 6.383, 6.325], [0.597, 3.811, 14.595], [3.78, 4.45, 5.198], [2.109, 9.531, 5.338], [1.842, 8.138, 6.179], [5.511, 2.351, 7.852], [0.054, 6.264, 11.335], [2.535, 3.349, 7.152], [4.111, 5.93, 5.849], [8.687, 3.364, 10.308], [6.579, 3.515, 7.629], [8.159, 8.678, 19.563], [0.381, 1.542, 9.885], [3.985, 4.487, 11.624], [0.037, 9.685, 11.834], [8.447, 8.529, 9.798], [4.159, 5.885, 7.473], [8.142, 3.76, 7.351], [2.794, 3.078, 8.721], [2.948, 4.235, 16.8], [3.521, 5.472, 10.46], [1.372, 6.976, 11.99], [8.94, 2.442, 6.75], [2.239, 0.499, 6.036], [9.228, 8.556, 6.693], [8.087, 7.658, 5.924], [5.133, 6.892, 8.316], [8.111, 5.044, 6.326], [3.501, 2.99, 5.887], [4.367, 2.756, 8.92], [4.866, 2.257, 6.377], [10.192, 2.836, 10.548], [2.849, 6.98, 5.53], [8.433, 4.572, 11.356], [3.508, 9.333, 8.211], [3.264, 0.193, 7.317], [6.653, 6.576, 7.868], [2.259, 8.384, 7.748], [8.094, 7.037, 10.361], [2.562, 6.687, 10.966], [1.408, 3.676, 13.245], [4.04, 10.576, 11.151], [0.204, 7.961, 6.236], [2.606, 4.518, 9.466], [7.725, 2.039, 10.453], [8.647, 6.695, 12.912], [4.17, 9.43, 12.329], [9.601, 9.975, 13.19], [8.663, 4.085, 8.862], [6.79, 0.762, 9.999], [3.558, 9.811, 9.767], [4.06, 6.924, 16.305], [8.935, 6.117, 11.435], [1.803, 1.946, 9.267], [10.004, 4.995, 14.899], [9.102, 10.183, 6.441], [2.8, 1.732, 5.105], [9.939, 0.973, 8.67], [9.864, 8.764, 23.333], [4.578, 0.684, 20.135], [6.668, 3.092, 18.618], [6.364, 3.516, 23.336], [1.17, 5.932, 20.042], [1.117, 4.809, 23.708], [2.864, 2.041, 21.946], [6.447, 11.069, 18.303], [9.862, 10.016, 21.75], [2.864, 3.515, 23.334], [4.785, 1.91, 18.548], [9.752, 9.818, 19.699], [9.854, 5.906, 17.889], [8.711, 5.516, 16.21], [8.114, 2.37, 23.76], [2.864, 7.292, 21.948], [6.365, 7.291, 21.948], [8.112, 10.059, 23.708], [8.114, 6.179, 22.235], [7.184, 1.894, 13.803], [9.865, 7.293, 21.944], [1.113, 2.368, 23.758], [3.187, 0.771, 15.714], [4.761, 7.453, 14.032], [3.341, 10.865, 17.956], [0.926, 1.872, 18.273], [2.864, 8.765, 23.335], [4.613, 2.369, 23.759], [9.688, 3.142, 18.223], [5.984, 8.716, 17.627], [9.863, 2.042, 21.947], [4.551, 3.456, 19.853], [4.685, 8.633, 19.886], [4.614, 7.619, 23.76], [5.633, 5.937, 15.392], [6.363, 10.014, 21.751], [9.863, 4.766, 21.753], [8.176, 0.814, 20.125], [4.675, 7.281, 18.253], [8.19, 1.825, 18.251], [6.365, 8.764, 23.335], [0.747, 8.607, 19.35], [1.792, 6.577, 13.507], [4.61, 4.81, 23.708], [8.11, 4.811, 23.71], [1.228, 11.122, 19.958], [6.364, 2.042, 21.948], [2.948, 3.005, 17.925], [8.116, 7.618, 23.76], [4.614, 0.928, 22.235], [6.118, 5.893, 17.85], [1.158, 3.344, 19.745], [2.864, 4.765, 21.75], [2.788, 4.448, 19.732], [6.262, 4.814, 19.553], [1.112, 0.929, 22.232], [4.535, 5.995, 20.002], [4.614, 6.179, 22.235], [4.613, 10.059, 23.708], [8.112, 0.93, 22.235], [6.363, 4.764, 21.752], [2.849, 8.149, 18.278], [2.893, 9.727, 19.552], [1.112, 10.06, 23.706], [1.498, 1.417, 16.432], [8.084, 5.47, 20.087], [2.864, 10.014, 21.75], [9.864, 3.515, 23.336], [1.112, 7.031, 18.142], [1.113, 6.179, 22.235], [1.112, 7.619, 23.76], [10.168, 2.463, 14.762], [5.162, 9.939, 14.824], [6.429, 9.618, 19.695], [4.449, 4.295, 16.267], [9.956, 4.723, 19.616], [2.573, 7.649, 14.982], [8.286, 8.322, 13.877], [8.79, 1.118, 14.52], [1.702, 4.102, 15.823], [1.044, 7.422, 16.23], [6.704, 8.901, 12.985], [3.888, 2.16, 14.349], [7.178, 4.342, 15.921], [5.465, 4.603, 13.985], [5.82, 2.915, 14.911], [9.838, 11.019, 18.086], [7.572, 6.972, 15.4], [3.15, 3.012, 12.595], [2.54, 9.594, 14.949], [5.101, 1.515, 16.462], [8.12, 9.738, 15.387], [2.62, 5.457, 17.895], [7.788, 1.499, 16.325], [6.421, 10.237, 16.361]]}, "run_times": ["melt and quench of 2 cells with the learned potential PET-MAD, 64 runs (167 atoms): 2,352 to 5,204 s each on 4 vCPUs (AMD EPYC, Intel Xeon).", "r²SCAN relaxation, 128 runs (167 atoms): 99 to 1,208 s each on 16 vCPUs (AMD EPYC, Intel Xeon).", "HSE06 single point, 4 runs (167 atoms): 460 to 646 s each on 16 vCPUs (AMD EPYC)."]}